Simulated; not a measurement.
{"material": "amorphous SiO₂/largely crystalline HfO₂ with an oxide layer of 75% Be and 25% Mg", "family": "dipole layers between amorphous silica and largely crystalline hafnia", "design": {"dopant": "Be", "codopant": "Mg", "share": 25}, "added_cations_1e14_per_cm2": {"Be": 5.44, "Mg": 1.81}, "method": "Learned potentials made this structure. NEP89 quenched the two films, and PET-MAD relaxed them, and then, with every mass set to 25 u, melted the middle of the stack at 5000 K, held it at 3200 K for 4.5 ps, cooled it to 1400 K in 9 ps and then to 100 K, and relaxed it. r²SCAN at 500 eV (PAW, Γ point, dipole correction) then relaxed it for up to 12 steps, towards 0.12 eV/Å. Atoms tagged 0 stayed where the potentials put them, and those tagged 2 moved as one body. The undoped stacks' and crystalline oxides' values were calculated beforehand in the DFT code, with the same PAW files. A threshold shift is the vacuum step of a blank, which is the same stack with a layer of HfO₂, less this stack's.", "check_against_measurements": "This method missed its check: for six elements, differences between mean shifts were 0.32 V off, where 0.25 was allowed and predicting no change gives 0.44. That supports a large change's direction, and not its size. The other quantities are unchecked. No measured shift was compared for Be.", "limits": "There is no silicon channel, gate metal or fixed charge, and the layer was put at the interface by hand. The potentials have no explicit long-range electrostatics. PET-MAD's energies favour large dipoles more than r²SCAN's do, so it probably exaggerates differences between layers. The slab's free faces can set its gap. The melt's height is fixed by an assumed volume for each oxide, which the added thickness mostly repeats.", "note": "This is one small glass. Its step scatters from glass to glass by 0.6 to 1.2 V, depending on the layer, so only the mean of many is a prediction. A state's shares are as the DFT code divides it among the atoms, and another division would give other shares.", "zero_of_the_shifts": "The blank only adds HfO₂ to HfO₂, which should shift nothing, yet its vacuum step lies 0.26 ± 0.05 V from that of the stack with no layer, for an unknown cause. So the zero of these shifts is unsure by about that much, and those from the blank were mostly more negative than the measured ones.", "threshold_shift_of_all_cells_V": {"mean": 0.016, "standard_error": 0.08, "cells": 127, "mean_from_the_stack_with_no_layer": 0.277}, "r2SCAN": {"vacuum_step_hafnia_less_silica_eV": -1.712, "slab_gap_eV": 3.953, "highest_filled_state_shares": {"O": 0.95, "Si": 0.03, "Hf": 0.01, "Mg": 0.01, "Be": 0.01}, "lowest_empty_state_shares": {"O": 0.39, "Si": 0.0, "Hf": 0.61, "Mg": 0.0, "Be": 0.0}, "threshold_shift_V": -0.232, "largest_force_left_eV_per_angstrom": 0.068, "dopants": {"Be": {"effective_coordination_number": 3.47, "oxygen_bond_angstrom": 1.606, "share_of_its_oxygens_on_Si": 0.6, "share_of_its_oxygens_on_Hf": 0.55}, "Mg": {"effective_coordination_number": 4.83, "oxygen_bond_angstrom": 2.015, "share_of_its_oxygens_on_Si": 0.67, "share_of_its_oxygens_on_Hf": 0.33}}, "Si_O_Si_bridges": 37, "oxygens_on_one_Si": 21, "O_O_bonds": 0}, "structure_from_the_learned_potentials": {"cell_angstrom": [10.5, 10.5, 28.0], "elements": "O O O O O Si Si O Si Si Si Si O O O O O O Si O O O Si O Si Si O Si Si O O O O O O Si O O O O Si O O O O Si Si Si O O O Si Si Si O O O O O O O Si O O O Si O O Si Si O O Hf Hf O Hf Hf O Hf O O O O O Hf O O O O Hf O O Hf Hf Hf Hf Hf O Hf O O Hf Hf O O O O O O O O Hf O O Hf O Hf O O O O O Hf O O Hf O O O O O Hf O O O O Hf O Hf O O O Hf O O Mg Be O Be Be Be Be Mg O Be O O O O O", "tags": "1110001010101101001111000100110001011100111010110101001111011100011100002121211222111211111221211111222121112222222222212111111221222111211212221111111111111111", "positions_angstrom": [[7.008, 0.604, 9.549], [1.099, 8.033, 9.583], [9.283, 6.976, 10.262], [3.056, 2.138, 5.413], [9.836, 2.84, 7.706], [6.588, 8.017, 8.662], [7.856, 6.555, 10.966], [6.633, 6.939, 7.458], [2.704, 8.235, 9.423], [5.746, 5.693, 6.97], [7.2, 2.998, 15.56], [9.728, 3.36, 6.151], [9.119, 10.202, 10.614], [0.197, 6.216, 17.167], [7.892, 8.933, 8.508], [0.78, 3.038, 14.481], [4.562, 0.267, 6.58], [6.863, 2.815, 7.646], [6.717, 1.659, 10.742], [9.194, 0.139, 16.158], [6.151, 1.018, 12.125], [6.662, 7.256, 10.084], [1.737, 2.535, 6.246], [1.404, 1.349, 7.323], [3.181, 6.99, 6.826], [0.306, 6.656, 9.871], [0.522, 5.616, 8.655], [4.098, 9.515, 7.447], [9.764, 1.115, 11.068], [2.152, 4.664, 13.049], [2.936, 9.624, 8.598], [5.341, 8.984, 8.336], [10.031, 4.957, 6.276], [2.114, 9.623, 12.64], [1.696, 6.51, 6.425], [10.42, 9.866, 15.42], [3.476, 8.23, 10.818], [4.21, 5.231, 14.65], [3.284, 7.019, 8.46], [5.412, 4.876, 8.332], [5.734, 10.491, 13.388], [0.268, 1.685, 9.906], [5.757, 2.764, 10.01], [1.871, 3.975, 7.015], [3.235, 2.762, 14.772], [6.883, 3.196, 6.051], [0.589, 5.115, 12.39], [2.139, 2.948, 13.631], [3.531, 8.483, 6.324], [2.203, 1.81, 12.56], [0.426, 2.668, 5.291], [2.936, 5.925, 14.03], [5.512, 3.273, 8.446], [0.095, 1.511, 8.278], [8.335, 2.231, 11.094], [10.486, 6.101, 13.473], [1.06, 5.897, 11.086], [10.093, 3.882, 12.062], [6.562, 4.777, 5.921], [3.143, 7.231, 13.165], [10.292, 0.968, 12.542], [8.357, 10.27, 9.18], [9.449, 0.382, 8.18], [4.343, 6.039, 6.246], [8.344, 2.953, 5.443], [3.349, 8.687, 12.38], [4.838, 9.277, 12.775], [1.97, 6.167, 15.324], [0.892, 5.282, 7.116], [4.426, 1.811, 6.204], [4.299, 2.592, 7.627], [5.72, 2.302, 5.356], [7.392, 1.843, 22.279], [0.372, 2.68, 18.665], [2.139, 0.699, 22.699], [0.362, 8.128, 18.529], [3.891, 1.849, 22.279], [5.588, 9.135, 19.083], [7.395, 8.49, 18.462], [2.136, 5.953, 22.707], [0.388, 3.102, 20.7], [9.139, 8.392, 22.648], [6.993, 1.5, 16.184], [7.737, 7.187, 12.462], [3.856, 2.815, 18.604], [5.643, 0.699, 22.702], [4.059, 6.539, 17.416], [8.668, 6.54, 15.599], [8.98, 1.741, 18.497], [7.21, 2.75, 18.633], [2.021, 7.031, 18.695], [0.386, 5.628, 20.892], [3.886, 7.103, 22.276], [0.073, 7.004, 15.222], [9.139, 9.76, 21.17], [5.525, 5.754, 16.36], [7.628, 7.884, 14.252], [5.669, 4.085, 19.048], [8.759, 5.628, 17.583], [4.018, 9.212, 16.857], [9.136, 5.951, 22.709], [0.388, 1.846, 22.28], [5.64, 9.764, 21.174], [2.156, 1.794, 19.265], [5.638, 5.955, 22.706], [2.103, 9.575, 18.94], [0.509, 8.727, 16.507], [2.282, 4.334, 19.128], [7.391, 0.378, 20.881], [5.638, 3.141, 22.654], [9.14, 3.137, 22.662], [2.138, 9.766, 21.17], [2.135, 8.394, 22.642], [0.388, 8.354, 20.689], [7.389, 7.1, 22.279], [0.388, 0.381, 20.884], [9.138, 4.51, 21.187], [7.398, 3.1, 20.7], [5.635, 8.395, 22.648], [3.274, 1.256, 17.189], [3.889, 8.355, 20.69], [8.091, 3.039, 14.287], [2.184, 5.354, 17.423], [9.066, 7.19, 18.813], [9.215, 9.647, 18.801], [5.042, 0.339, 16.637], [1.02, 0.31, 14.763], [7.393, 8.35, 20.692], [3.888, 5.627, 20.893], [6.053, 7.102, 15.069], [3.892, 0.381, 20.886], [5.639, 4.515, 21.184], [2.14, 3.14, 22.654], [6.926, 9.551, 16.802], [9.178, 4.287, 19.037], [1.0, 3.619, 17.066], [0.387, 7.102, 22.276], [6.904, 6.591, 17.694], [3.737, 8.255, 18.511], [9.137, 0.694, 22.7], [7.741, 3.885, 16.907], [7.391, 5.627, 20.892], [2.136, 4.513, 21.183], [3.89, 3.103, 20.697], [3.786, 4.07, 16.95], [1.652, 1.911, 15.97], [7.662, 0.081, 15.837], [9.7, 8.727, 14.431], [2.071, 0.575, 18.252], [1.434, 0.463, 13.043], [8.702, 3.832, 11.336], [9.576, 0.445, 17.794], [9.729, 2.512, 13.599], [5.78, 3.755, 15.506], [4.196, 3.739, 15.371], [7.134, 9.886, 14.1], [4.972, 0.616, 14.658], [7.807, 4.953, 10.989], [5.576, 1.578, 18.372], [0.635, 0.883, 17.572]]}, "structure_after_r2SCAN": {"cell_angstrom": [10.5, 10.5, 28.0], "elements": "O O O O O Si Si O Si Si Si Si O O O O O O Si O O O Si O Si Si O Si Si O O O O O O Si O O O O Si O O O O Si Si Si O O O Si Si Si O O O O O O O Si O O O Si O O Si Si O O Hf Hf O Hf Hf O Hf O O O O O Hf O O O O Hf O O Hf Hf Hf Hf Hf O Hf O O Hf Hf O O O O O O O O Hf O O Hf O Hf O O O O O Hf O O Hf O O O O O Hf O O O O Hf O Hf O O O Hf O O Mg Be O Be Be Be Be Mg O Be O O O O O", "tags": "1110001010101101001111000100110001011100111010110101001111011100011100002121211222111211111221211111222121112222222222212111111221222111211212221111111111111111", "positions_angstrom": [[7.047, 0.646, 9.554], [1.087, 8.075, 9.521], [9.28, 6.985, 10.213], [3.056, 2.138, 5.413], [9.836, 2.84, 7.706], [6.588, 8.017, 8.662], [7.869, 6.601, 10.966], [6.633, 6.939, 7.458], [2.699, 8.243, 9.412], [5.746, 5.693, 6.97], [7.352, 3.256, 15.472], [9.728, 3.36, 6.151], [9.135, 10.254, 10.638], [0.363, 6.507, 17.124], [7.892, 8.933, 8.508], [0.928, 3.261, 14.445], [4.562, 0.267, 6.58], [6.863, 2.815, 7.646], [6.78, 1.742, 10.713], [9.37, 0.423, 16.049], [6.22, 1.17, 12.113], [6.656, 7.278, 10.094], [1.737, 2.535, 6.246], [1.404, 1.349, 7.323], [3.181, 6.99, 6.826], [0.309, 6.697, 9.832], [0.522, 5.616, 8.655], [4.098, 9.515, 7.447], [9.785, 1.179, 11.057], [2.258, 4.879, 13.014], [2.936, 9.624, 8.598], [5.341, 8.984, 8.336], [10.031, 4.957, 6.276], [2.21, 9.864, 12.513], [1.696, 6.51, 6.425], [10.591, 10.12, 15.325], [3.488, 8.278, 10.798], [4.356, 5.482, 14.574], [3.284, 7.019, 8.46], [5.412, 4.876, 8.332], [5.818, 10.636, 13.347], [0.301, 1.7, 9.89], [5.775, 2.809, 10.004], [1.871, 3.975, 7.015], [3.401, 3.002, 14.679], [6.883, 3.196, 6.051], [0.658, 5.285, 12.382], [2.276, 3.177, 13.568], [3.531, 8.483, 6.324], [2.279, 2.058, 12.476], [0.426, 2.668, 5.291], [3.05, 6.134, 13.985], [5.512, 3.273, 8.446], [0.095, 1.511, 8.278], [8.397, 2.316, 11.062], [10.6, 6.309, 13.453], [1.12, 6.022, 11.056], [10.156, 4.052, 12.07], [6.562, 4.777, 5.921], [3.169, 7.483, 13.183], [10.365, 1.111, 12.518], [8.371, 10.268, 9.194], [9.449, 0.382, 8.18], [4.343, 6.039, 6.246], [8.344, 2.953, 5.443], [3.41, 8.872, 12.314], [4.906, 9.449, 12.705], [2.1, 6.361, 15.289], [0.892, 5.282, 7.116], [4.426, 1.811, 6.204], [4.299, 2.592, 7.627], [5.72, 2.302, 5.356], [7.564, 2.15, 22.195], [0.528, 2.968, 18.588], [2.312, 1.006, 22.615], [0.524, 8.427, 18.459], [4.064, 2.157, 22.195], [5.757, 9.453, 18.989], [7.562, 8.769, 18.387], [2.309, 6.26, 22.623], [0.561, 3.41, 20.616], [9.312, 8.7, 22.564], [7.156, 1.756, 16.093], [7.819, 7.308, 12.432], [4.013, 3.104, 18.525], [5.816, 1.006, 22.618], [4.22, 6.823, 17.363], [8.838, 6.806, 15.556], [9.132, 2.028, 18.398], [7.38, 3.052, 18.551], [2.184, 7.341, 18.633], [0.559, 5.935, 20.808], [4.059, 7.41, 22.192], [0.235, 7.262, 15.171], [9.312, 10.068, 21.086], [5.673, 5.968, 16.347], [7.768, 8.074, 14.19], [5.844, 4.405, 18.939], [8.923, 5.926, 17.516], [4.175, 9.478, 16.78], [9.309, 6.258, 22.625], [0.561, 2.153, 22.196], [5.813, 10.071, 21.09], [2.32, 2.091, 19.196], [5.811, 6.262, 22.622], [2.281, 9.888, 18.865], [0.682, 9.009, 16.433], [2.465, 4.633, 19.054], [7.564, 0.685, 20.797], [5.811, 3.448, 22.57], [9.312, 3.445, 22.578], [2.311, 10.074, 21.086], [2.308, 8.701, 22.558], [0.561, 8.661, 20.605], [7.562, 7.407, 22.195], [0.561, 0.688, 20.8], [9.311, 4.817, 21.103], [7.571, 3.408, 20.616], [5.808, 8.702, 22.564], [3.446, 1.54, 17.125], [4.062, 8.662, 20.606], [8.233, 3.28, 14.188], [2.346, 5.664, 17.369], [9.234, 7.487, 18.744], [9.389, 9.948, 18.704], [5.203, 0.601, 16.593], [1.201, 0.558, 14.681], [7.566, 8.657, 20.608], [4.06, 5.934, 20.809], [6.225, 7.301, 15.046], [4.065, 0.688, 20.802], [5.812, 4.822, 21.1], [2.313, 3.448, 22.57], [7.113, 9.806, 16.721], [9.334, 4.566, 18.957], [1.165, 3.911, 17.008], [0.56, 7.409, 22.192], [7.064, 6.873, 17.643], [3.902, 8.546, 18.438], [9.31, 1.001, 22.616], [7.906, 4.17, 16.802], [7.563, 5.934, 20.808], [2.309, 4.821, 21.099], [4.063, 3.41, 20.613], [3.944, 4.36, 16.861], [1.827, 2.174, 15.918], [7.828, 0.339, 15.774], [9.866, 8.973, 14.353], [2.239, 0.877, 18.185], [1.552, 0.695, 12.958], [8.745, 3.929, 11.392], [9.743, 0.738, 17.699], [9.884, 2.67, 13.589], [5.923, 3.984, 15.436], [4.347, 4.005, 15.281], [7.236, 10.051, 14.014], [5.093, 0.795, 14.618], [7.798, 5.006, 11.049], [5.749, 1.881, 18.302], [0.803, 1.177, 17.496]]}, "run_times": ["melt and quench of 2 cells with the learned potential PET-MAD, 64 runs (160 atoms): 1,995 to 9,053 s each on 4 vCPUs (AMD EPYC, Intel Xeon).", "r²SCAN relaxation, 128 runs (160 atoms): 138 to 1,126 s each on 16 vCPUs (AMD EPYC, Intel Xeon).", "HSE06 single point, 4 runs (160 atoms): 583 to 738 s each on 16 vCPUs (Intel Xeon)."]}